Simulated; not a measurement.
{"formula": "TiCoRhGe", "space_group": "F-43m", "property": "relaxed structure and formation energy", "method": {"name": "r²SCAN", "program": "dft", "known_error": "On magnetic metals in our tests, it missed measured formation enthalpies by 0.08 eV per atom and volumes by 2% on average. Its competing phases and elements may have used any of our builds. Put on one zero, their energies agreed within 0.13 meV per atom in nine of ten, but about one magnetic run in fifty ended in another state."}, "notes": ["A learned potential took the relaxation's first steps, and DFT finished it. No distortion of lower symmetry was looked for, except any that an order of spins or orbitals brings, so the crystal may be unstable against one.", "The hull is built from a list of measured and predicted phases of these elements, in the same method. Most of those were relaxed by a learned potential and then loosely by DFT, which in a few left the potential's cell as it was.", "In our tests the cohesive energies of 22 transition metals missed by 0.4 eV per atom on average, and a compound carries its elements' errors in proportion.", "Our list of phases has no other structure of this formula, so none was compared.", "r²SCAN puts the magnetic metals Cr, Fe and Co too low in energy beside many of their compounds, so one that has been made can seem unstable, most of all where that element is among its competing phases. In our tests, the formation energies of CoSb, Co₂P, Zr₂Co, HfCo₂, FeGe, FeSi and Cr₃Si lay about 0.1 to 0.2 eV per atom above measured ones, but those of Pt's alloys with Cr or Fe (CrPt₃, FePt, FePt₃ and Fe₃Pt) lay about as far below.", "r²SCAN can give a metal moments that are too large, or that the real one lacks, and can choose the wrong order."], "caution": "Some of these results are doubtful; see the notes after them.", "structure": {"cell": {"a": 5.991}, "sites": [["Ti", "4a", 0, 0, 0], ["Co", "4c", 0.25, 0.25, 0.25], ["Rh", "4d", 0.75, 0.75, 0.75], ["Ge", "4b", 0.5, 0.5, 0.5]], "relaxed_in": "r²SCAN", "before_relaxation": {"source": "a calculated one from the Alexandria database", "space_group": "I-4m2", "cell": {"a": 3.901, "c": 7.069}, "sites": [["Ti", "2a", 0, 0, 0], ["Co", "2c", 0, 0.5, 0.25], ["Rh", "2d", 0, 0.5, 0.75], ["Ge", "2b", 0, 0, 0.5]]}}, "values": {"formation_energy_eV_per_atom": -0.634, "energy_above_hull_meV_per_atom": 34, "cohesive_energy_eV_per_atom": 5.32, "band_gap_eV": 0.0, "states_at_fermi_level_per_eV_per_atom": 0.13, "unenhanced_sommerfeld_coefficient_mJ_per_K2_per_mol_of_atoms": 0.3, "density_g_per_cm3": 8.72, "volume_Å3_per_atom": 13.44, "magnetic_order": "ferromagnetic", "kind_of_order_is_decided_in_this_method": true, "net_moment_μB_per_formula_unit": 2.0, "dimensions_of_bonding": 3, "is_polar": false, "nearest_neighbours_Å": {"Co–Ge": 2.59, "Ti–Co": 2.59, "Ti–Rh": 2.59}, "neighbours": {"Ti": "4 Co at 2.59 Å, 4 Rh at 2.59 Å and 6 Ge at 3.00 Å", "Co": "4 Ge at 2.59 Å, 4 Ti at 2.59 Å and 6 Rh at 3.00 Å", "Rh": "4 Ti at 2.59 Å, 4 Ge at 2.59 Å and 6 Co at 3.00 Å", "Ge": "4 Co at 2.59 Å, 4 Rh at 2.59 Å and 6 Ti at 3.00 Å"}, "lowest_mixture_of_other_formulas": [{"formula": "Co2TiGe", "space_group": "Fm-3m", "share_of_atoms": 0.5, "formation_energy_eV_per_atom": -0.504, "structure_is_from": "the Materials Project"}, {"formula": "Rh2TiGe", "space_group": "I4/mmm", "share_of_atoms": 0.5, "formation_energy_eV_per_atom": -0.831, "structure_is_from": "OQMD"}], "energy_above_that_mixture_meV_per_atom": 34}, "notes_on_the_results": {"notes": ["The states at the Fermi level are averaged over about 0.1 eV. Its bands overlap so little that this average may be what gives it most of them, so they and the Sommerfeld coefficient are only rough.", "The crystal's relaxation moved far from the starting structure.", "The crystal's relaxation began in space group I-4m2 with 4 atoms in the primitive cell, and ended within 0.03 Å of the higher symmetry of space group F-43m.", "The formation energy is relative to ω-Ti (lower in r²SCAN than its usual form), ferromagnetic fcc Co (lower in r²SCAN than its usual form), fcc Rh and diamond Ge.", "It has no gap, as the valence and conduction bands overlap, by at least 0.12 eV."]}, "run_times": {"relaxation_and_ground_state": ["The learned potential PET-OMat, first guess at the structure, which DFT may not use (4 atoms): 7 s on 4 vCPUs (AMD EPYC).", "r²SCAN single point, 17 runs: from 8 s (4 atoms, 800 k-points, light settings) to 53 s (8 atoms, 432 k-points, spin-polarised, light settings) on 4 vCPUs (Intel Xeon), summing to 6.0 min.", "r²SCAN single point, 4 runs (8 atoms, spin-polarised): from 11 s to 33 s (both of those: 500 k-points, light settings) on 16 vCPUs, summing to 90 s.", "r²SCAN relaxation (4 atoms, 800 k-points, 5 steps): 15 s on 4 vCPUs (Intel Xeon).", "r²SCAN relaxation, 8 runs: from 5 s (8 atoms, 392 k-points, spin-polarised, 2 steps) to 33 s (8 atoms, 384 k-points, spin-polarised, 8 steps) on 16 vCPUs, summing to 2.9 min.", "r²SCAN single point with band energies, 2 runs (4 atoms, 16×16×16 k-mesh, spin-polarised): 22 s (bands at 349 k-points) and 29 s (bands at 1,064 k-points) on 16 vCPUs (Intel Xeon).", "r²SCAN single point with band energies, 3 runs (4 atoms, 16×16×16 k-mesh, spin-polarised): from 54 s (bands at 26 k-points) to 56 s (bands at 42 k-points) on 4 vCPUs (Intel Xeon), summing to 2.7 min.", "Together these used 2.0 vCPU-hours."]}}